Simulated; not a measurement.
{"formula": "MgZn2S3", "space_group": "Imm2", "property": "effective masses", "method": {"name": "r²SCAN without spin–orbit coupling or phonons, as the bare bands' conductivity masses, averaged over each edge's carriers at 300 K", "program": "The DFT code and BoltzTraP2 26.3.1", "known_error": "In our tests against HSE06 with spin–orbit coupling, r²SCAN's mean masses were 8% off for the electrons of 12 semiconductors and 13% off for the holes of nine, which were mostly too light."}, "notes": ["A carrier's mass is the harmonic mean over directions.", "The distance to the next band is the least at one k-point, among the states within 0.1 eV of the edge.", "The remaining notes are on the crystal's structure and ground state.", "The gap in r²SCAN is typically 20 to 30% too narrow, by our tests."], "values": {"electron_mass_mₑ": 0.23, "electron_masses_by_direction_mₑ": {"along a": 0.22, "along c": 0.24, "along b": 0.25}, "electron_density_of_states_mass_mₑ": 0.23, "effective_density_of_conduction_states_at_300_K_per_cm3": 2.7e+18, "conduction_bottom_at": "Γ", "distance_to_the_next_conduction_band_eV": 1.61, "hole_mass_mₑ": 1.0, "hole_masses_by_direction_mₑ": {"along a": 0.77, "along c": 1.1, "along b": 1.3}, "hole_density_of_states_mass_mₑ": 2.3, "effective_density_of_valence_states_at_300_K_per_cm3": 8.6e+19, "valence_top_at": "Γ", "distance_to_the_next_valence_band_eV": 0.0}, "structure": {"cell": {"a": 3.869, "b": 11.629, "c": 5.489}, "sites": [["Mg", "2a", 0, 0, 0], ["Zn", "4d", 0, 0.3316, 0.001], ["S", "2b", 0, 0.5, 0.2335], ["S", "4d", 0, 0.1716, 0.2585]], "relaxed_in": "r²SCAN", "starting_structure": "a calculated one from the Alexandria database"}, "ground_state": {"method": "r²SCAN", "program": "dft", "energy_above_hull_meV_per_atom": 21, "magnetic_order": "none"}, "run_times": {"this_property": ["r²SCAN single point with band energies, 4 runs (6 atoms, 72 k-points): from 6 s (bands at 77 k-points) to 15 s (bands at 278 k-points) on 4 vCPUs (AMD EPYC), summing to 41 s.", "r²SCAN single point with band energies, 2 runs (6 atoms, 72 k-points, bands at 320 k-points): 6 to 10 s each on 16 vCPUs (AMD EPYC).", "BoltzTraP2, band interpolation and Boltzmann transport (6 atoms, 4 bands, 668 irreducible k-points): 38 s on 4 vCPUs (AMD EPYC).", "Together these used 9.5 vCPU-minutes."]}}